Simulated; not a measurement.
{"formula": "Na2PtH6", "space_group": "Fm-3m", "property": "relaxed structure and formation energy", "method": {"name": "r²SCAN", "program": "dft", "known_error": "On compounds other than oxides and halides in our tests, it missed measured formation enthalpies by 0.06 eV per atom and volumes by 1.6% on average. Its competing phases and elements may have used one too. Put on one zero, their energies agreed within 0.13 meV per atom in nine of ten, but about one magnetic run in fifty ended in another state."}, "notes": ["A learned potential took the relaxation's first steps, and DFT finished it. No distortion of lower symmetry was looked for, except any that an order of spins or orbitals brings, so the crystal may be unstable against one.", "The values with spin–orbit coupling rest on a further run, with no atom moved. All the others leave it out.", "The hull is built from a list of measured and predicted phases of these elements, in the same method. Most of those were relaxed by a learned potential and then loosely by DFT, which in a few left the potential's cell as it was.", "In our tests the cohesive energies of 22 transition metals missed by 0.4 eV per atom on average, and a compound carries its elements' errors in proportion.", "The formation energy leaves out zero-point energy, which matters with so much hydrogen.", "The formation energy is relative to bcc Na, fcc Pt and H₂ molecules.", "Our list of phases has no other structure of this formula, so none was compared.", "The gap in r²SCAN is typically 20 to 30% too narrow, by our tests.", "With spin–orbit coupling a gap in r²SCAN is usually too narrow, so it needn't be nearer the real one than the gap without."], "values": {"formation_energy_eV_per_atom": -0.436, "energy_above_hull_meV_per_atom": 0, "cohesive_energy_eV_per_atom": 2.86, "band_gap_eV": 3.98, "gap_is_direct": false, "least_direct_gap_eV": 4.76, "density_g_per_cm3": 4.28, "volume_Å3_per_atom": 10.65, "magnetic_order": "none", "formation_energy_with_spin_orbit_eV_per_atom": -0.439, "band_gap_with_spin_orbit_eV": 3.83, "least_direct_gap_with_spin_orbit_eV": 4.6, "dimensions_of_bonding": 3, "is_polar": false, "nearest_neighbours_Å": {"Pt–H": 1.64, "Na–H": 2.58}, "neighbours": {"Na": "12 H at 2.58 Å [NaH₁₂ cuboctahedron]", "Pt": "6 H at 1.64 Å [PtH₆ octahedron]", "H": "1 Pt at 1.64 Å and 4 Na at 2.58 Å"}, "shortest_distances_of_other_pairs_Å": {"Na–Pt": 3.15, "Na–Na": 3.63}, "lowest_mixture_of_other_formulas": [{"formula": "Na2PtH4", "space_group": "I4/mmm", "share_of_atoms": 0.778, "formation_energy_eV_per_atom": -0.448, "structure_is_from": "the Materials Project"}, {"formula": "H2", "share_of_atoms": 0.222}], "energy_above_that_mixture_meV_per_atom": -87}, "structure": {"cell": {"a": 7.266}, "sites": [["Na", "8c", 0.25, 0.25, 0.25], ["Pt", "4a", 0, 0, 0], ["H", "24e", 0.2251, 0, 0]], "relaxed_in": "r²SCAN", "before_relaxation": {"source": "a calculated one from the Materials Project", "space_group": "Fm-3m", "cell": {"a": 7.259}, "sites": [["Na", "8c", 0.25, 0.25, 0.25], ["Pt", "4a", 0, 0, 0], ["H", "24e", 0.2255, 0, 0]]}}, "notes_on_the_results": {"notes": ["Through its 12 H, Na shares faces with 6 Na and 4 Pt, and corners with 12 Na. Through its 6 H, Pt shares faces with 8 Na.", "The relaxed crystal is itself among the listed phases, one from the Materials Project, and the Materials Project or the COD lists a sample in its space group.", "No moments survive from a start with parallel spins.", "The band gap is indirect, from a point near k = (0.4, 0.4, 0.05) to X. The least direct gap lies at X. Here k is in the reciprocal axes of the conventional cell."]}, "run_times": {"relaxation_and_ground_state": ["r²SCAN single point, 3 runs (9 atoms): from 4 s (4×4×4 k-mesh) to 6 s (5×5×5 k-mesh, spin-polarised) on 4 vCPUs (AMD EPYC), summing to 15 s.", "r²SCAN relaxation (9 atoms, 5×5×5 k-mesh, 5 steps): 5 s on 4 vCPUs (AMD EPYC).", "r²SCAN single point with band energies, 3 runs (9 atoms, 5×5×5 k-mesh): from 5 s (bands at 30 k-points) to 6 s (bands at 14 k-points) on 4 vCPUs (AMD EPYC), summing to 16 s.", "r²SCAN+SOC single point with band energies (9 atoms, 4×4×4 k-mesh, bands at 9 k-points): 6 s on 4 vCPUs (AMD EPYC).", "r²SCAN+SOC single point with band energies (9 atoms, 4×4×4 k-mesh, with a search for the band edges over many further k-points): 5 s on 16 vCPUs (AMD EPYC).", "Together these used 4.1 vCPU-minutes."]}}